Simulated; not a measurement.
{"formula": "TiCoAs", "space_group": "F-43m", "property": "infrared spectrum", "method": {"name": "r²SCAN, from the harmonic vibrations at Γ and the Born charges", "program": "dft", "known_error": "In our tests of r²SCAN on 200 measured infrared and Raman lines of 41 crystals, half of the frequencies were within 1.6% and nine in ten within 7%, soft ones worst, but no intensity was compared with a measurement."}, "notes": ["By symmetry, the optical modes are 2T2, seen in both Raman and infrared spectra.", "Only a few kinds of bond are examined in naming a mode's motion, so it may also stretch others.", "The lines are at their harmonic, transverse frequencies. Stability away from Γ wasn't calculated. Intensities are areas, averaged over directions and for a mole of the formula as it's written. A relative one has the largest as 100. Only the main shares of the kinetic energy are given.", "The remaining notes are on the crystal's structure and ground state.", "The gap in r²SCAN is typically 20 to 30% too narrow, by our tests."], "structure": {"cell": {"a": 5.566}, "sites": [["Ti", "4a", 0, 0, 0], ["Co", "4c", 0.25, 0.25, 0.25], ["As", "4b", 0.5, 0.5, 0.5]], "relaxed_in": "r²SCAN", "starting_structure": "a calculated one from the Open Quantum Materials Database"}, "values": {"infrared_active_lines": 2, "strongest_line_cm-1": 289, "its_intensity_km_per_mol": 1927, "total_intensity_km_per_mol": 2177, "highest_polar_longitudinal_frequency_cm-1": 361, "lines": [{"frequency_cm-1": 255, "symmetry": "T2", "relative_intensity": 13, "raman_active": true, "kinetic_energy": "As 59%, Co 24%, Ti 18%", "motion": "stretches Co–As"}, {"frequency_cm-1": 289, "symmetry": "T2", "relative_intensity": 100, "raman_active": true, "kinetic_energy": "Ti 56%, Co 44%"}]}, "ground_state": {"method": "r²SCAN", "program": "dft", "energy_above_hull_meV_per_atom": 0, "magnetic_order": "none"}, "notes_on_the_results": {"notes": ["The Born charges, as means over directions and each element's atoms, are 3.36 for Ti, −5.22 for Co and 1.86 for As. A flat surface's strongest phonon polariton, at which the permittivity is −1, lies at 357 cm⁻¹."]}, "run_times": {"this_property": ["r²SCAN DFPT Γ-point phonons, permittivity and Born charges with their ground state (3 atoms, 7×7×7 k-mesh, further k-points of its own for the field's response): 21 s on 4 vCPUs (Intel Xeon)."]}}